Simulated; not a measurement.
{"material": "Mo₃S₄ on SiGe(001)", "family": "metallic compounds on silicon and germanium", "design": {"semiconductor": "SiGe", "face": "(001)", "contact": "Mo3S4"}, "name": "Mo₃S₄ on SiGe(001)", "semiconductor": "SiGe", "semiconductor_face": "(001)", "contact": "Mo3S4", "contact_structure": "relaxed from COD 1539033", "contact_space_group": "R-3", "spin": "none, so any magnetic order is left out", "terminating_element": null, "segregated_element": null, "method": "Periodic cells of alternating semiconductor and contact, each with two interfaces and its own orientation of the contact, which takes the strain. The learned potential PET-MAD chose each cell's endings and arrangement. Our DFT code then relaxed all but the semiconductor's middle in r²SCAN (PAW, 480 eV). A barrier joins r²SCAN's Fermi level to the bulk's HSE06 band edges through the electrostatic potential in that middle, with spin–orbit coupling in the valence edge. It and the interface energy are means of the cell's two interfaces. The interface energy is against the bulk semiconductor and the strained contact, whose strain energy is the learned potential's, at the chemical potentials given, which are in the middle of any range that is left free, and against the pure element for any added atoms. That with no reservoir has each cell at the potentials that favour it least, of those that the two crystals allow. A relaxation has settled once its forces are under 0.12 eV/Å and the next step promises under 0.03 eV, or once they are under 0.35 eV/Å and two steps have gained under 0.03 eV.", "check_against_measurements": {"summary": "This method failed its comparison with measurements on such contacts. Against published barriers of 12 compound contacts on Si and Ge, half of them sputtered nitrides and most with one reading, it was 0.30 eV off (root mean square). The difference between two contacts was 0.36 eV off, which is worse than the 0.26 eV of predicting none, and had the right sign in only 7 of 18 pairs that differ by 0.2 eV or more. Three of the nitrides, including the worst miss, had an amorphous layer at the interface, which the calculation lacks, but it fails without them too. SiGe and interface energies are unchecked. So these values are this method's, and aren't known to be a real contact's.", "properties": {}}, "notes": ["every interface is clean and at 0 K; the search lets the outer 3 to 4 Å of each crystal mix, which for a reactive metal can take up most or all of the contact, as that may be only 11 Å thick", "the search is short and can miss the lowest arrangement, and the barriers have no image lowering or band bending", "the k-mesh is shifted to leave out the zone's centre, so states at a band's very edge aren't sampled; a negative barrier means that the Fermi level lies in the band, and its size is rough", "VASP supplied the band edges' small steps from the k-mesh to the true extrema, and the spin–orbit shift", "SiGe is an ordered crystal, which stands for the alloy with equal parts"], "electron_barrier_eV": 0.56, "hole_barrier_eV": 0.48, "hse06_band_gap_eV": 1.03, "interface_energy_J_per_m2": 0.77, "interface_energy_with_no_reservoir_J_per_m2": 1.02, "values_are": "means over the cells", "cells_without_a_result": 0, "barrier_standard_error_eV": 0.1, "barrier_standard_error_is": "from the 0.14 eV by which such a contact's cells usually scatter", "chemical_potentials_against_the_elements_eV": {"Si": 0.01, "Ge": 0.01, "Mo": -0.92, "S": -0.69}, "cells": [{"contact_face": "(10-11)", "contact_strains_percent": [-3.1, -5.2], "area_angstrom2": 76.9, "formula": "Ge47Mo24S36Si45", "electron_barrier_eV": 0.61, "hole_barrier_eV": 0.43, "interface_energy_J_per_m2": 0.72, "k_mesh": [4, 4, 1], "largest_force_eV_per_angstrom": 0.161, "relaxation_settled": true, "thickest_mixed_layer_angstrom": 0.3, "contact_atoms": 60, "contact_atoms_over_3.6_angstrom_from_the_semiconductors": 44, "structure_from_the_learned_potential": {"lattice_angstrom": [[3.921, 7.841, 0.0], [-7.841, 3.921, 0.0], [1.864, -2.688, 40.208]], "species": ["S", "S", "Mo", "S", "Mo", "S", "S", "S", "S", "Ge", "Ge", "Ge", "Ge", "S", "Si", "Si", "Si", "Si", "Si", "Ge", "Ge", "Ge", "Ge", "Ge", "Si", "Si", "Si", "Si", "Si", "Ge", "Ge", "Ge", "Ge", "Ge", "Si", "Si", "Si", "Si", "Si", "Ge", "Ge", "Ge", "Ge", "Ge", "Si", "Si", "Si", "Si", "Si", "Ge", "Ge", "Ge", "Ge", "Ge", "Si", "Si", "Si", "Si", "Si", "Ge", "Ge", "Ge", "Ge", "Ge", "Si", "Si", "Si", "Si", "Si", "Ge", "Ge", "Ge", "Ge", "Ge", "Si", "Si", "Si", "Si", "Si", "Ge", "Ge", "Ge", "Ge", "Ge", "Si", "Si", "Si", "Si", "Si", "Ge", "Ge", "Ge", "Ge", "Ge", "Si", "Si", "Si", "Si", "Si", "S", "Ge", "S", "Ge", "Ge", "S", "S", "S", "Mo", "Mo", "S", "S", "S", "S", "S", "Mo", "Mo", "Mo", "Mo", "Mo", "Mo", "Mo", "Mo", "S", "S", "S", "S", "S", "S", "Mo", "Mo", "S", "S", "S", "S", "Mo", "Mo", "S", "S", "S", "S", "S", "S", "Mo", "Mo", "Mo", "Mo", "Mo", "Mo", "Mo", "Mo", "S", "S"], "cartesian_positions_angstrom": [[-2.949, 2.223, -16.15], [-4.794, 8.246, -16.026], [-3.978, 10.444, -15.881], [0.257, 1.081, -15.854], [-2.327, 4.444, -15.706], [-1.846, 6.793, -15.432], [-4.638, 4.857, -15.146], [1.696, 7.055, -14.895], [-2.218, 9.963, -14.104], [-2.08, 7.868, -13.263], [-1.838, 3.434, -13.287], [1.916, 8.602, -13.12], [-5.692, 4.088, -13.056], [-5.923, 7.674, -12.966], [-0.038, 7.915, -11.854], [-0.012, 0.151, -11.864], [-4.092, 7.783, -11.819], [0.07, 3.838, -11.799], [-3.702, 3.856, -11.74], [-3.938, 9.85, -10.535], [0.009, 5.892, -10.518], [-3.885, 5.849, -10.398], [-0.055, 9.784, -10.339], [0.029, 1.967, -10.32], [1.963, 5.905, -9.099], [-1.918, 5.9, -9.049], [-2.033, 9.815, -9.027], [-1.971, 1.953, -8.997], [-5.843, 5.862, -8.988], [1.978, 3.944, -7.663], [-1.969, 7.848, -7.641], [-1.952, 3.935, -7.639], [1.957, 7.826, -7.634], [-5.889, 3.91, -7.604], [-0.006, 7.844, -6.246], [-3.912, 3.92, -6.24], [-3.924, 7.844, -6.245], [-0.012, -0.002, -6.232], [0.013, 3.925, -6.255], [-3.921, 1.96, -4.852], [-3.921, 5.881, -4.852], [-3.921, 9.802, -4.852], [0.0, 1.96, -4.852], [0.0, 5.881, -4.852], [1.96, 5.881, -3.465], [-1.96, 1.96, -3.465], [-1.96, 5.881, -3.465], [-1.96, 9.802, -3.465], [-5.881, 5.881, -3.465], [1.96, 7.841, -2.079], [-1.96, 3.921, -2.079], [-1.96, 7.841, -2.079], [-5.881, 3.921, -2.079], [1.96, 3.921, -2.079], [-3.921, 7.841, -0.693], [0.0, 0.0, -0.693], [0.0, 3.921, -0.693], [0.0, 7.841, -0.693], [-3.921, 3.921, -0.693], [-3.921, 9.802, 0.693], [0.0, 1.96, 0.693], [0.0, 5.881, 0.693], [-3.921, 1.96, 0.693], [-3.921, 5.881, 0.693], [-1.96, 5.881, 2.079], [-1.96, 9.802, 2.079], [-5.881, 5.881, 2.079], [1.96, 5.881, 2.079], [-1.96, 1.96, 2.079], [-1.96, 7.841, 3.465], [-5.881, 3.921, 3.465], [1.96, 3.921, 3.465], [1.96, 7.841, 3.465], [-1.96, 3.921, 3.465], [0.0, 3.921, 4.852], [0.0, 7.841, 4.852], [-3.921, 3.921, 4.852], [-3.921, 7.841, 4.852], [0.0, 0.0, 4.852], [0.008, 5.884, 6.238], [-3.909, 1.959, 6.241], [-3.94, 5.88, 6.257], [-3.932, 9.808, 6.244], [0.009, 1.947, 6.242], [-1.958, 5.913, 7.615], [-1.96, 9.858, 7.613], [-1.944, 1.902, 7.634], [1.954, 5.859, 7.658], [-5.903, 5.858, 7.683], [-1.926, 3.905, 8.923], [-1.933, 7.917, 8.973], [-5.89, 7.821, 9.057], [1.965, 7.786, 9.082], [-5.9, 3.906, 9.113], [-3.841, 3.854, 10.36], [-3.876, 7.857, 10.374], [-0.046, 3.912, 10.405], [-0.021, 7.947, 10.446], [-3.949, 11.602, 10.552], [-3.815, 2.034, 11.534], [-3.204, 5.868, 11.653], [-4.093, 9.618, 11.663], [-0.432, 1.953, 11.77], [-0.632, 5.899, 11.77], [1.07, 2.196, 13.516], [-1.032, 8.102, 13.591], [-3.772, 6.216, 13.899], [-1.398, 2.548, 14.115], [-3.31, 8.611, 14.144], [2.054, 8.046, 14.197], [-0.799, 4.906, 14.172], [-2.66, 10.838, 14.499], [-3.444, 3.117, 15.171], [2.407, 5.16, 15.145], [0.106, 0.936, 15.421], [-1.854, 6.753, 15.347], [0.653, 3.558, 15.58], [-1.238, 9.348, 15.697], [-2.284, 1.273, 16.335], [-4.246, 7.257, 16.283], [-1.695, 3.914, 16.595], [-3.617, 9.844, 16.583], [-5.952, 5.675, 16.777], [-0.077, 7.495, 16.791], [3.19, 7.812, 17.598], [-2.748, 5.819, 17.5], [0.327, 4.592, 17.767], [-1.641, 10.436, 17.851], [-0.142, 2.261, 17.938], [-2.131, 8.089, 17.883], [-2.51, 2.553, 18.42], [-4.512, 8.43, 18.356], [0.753, 2.026, 20.234], [-1.258, 7.858, 20.108], [-1.622, 2.316, 20.693], [-3.63, 8.182, 20.64], [1.873, 7.818, 20.69], [-4.169, 5.859, 20.82], [-1.031, 4.557, 21.108], [-3.001, 10.452, 20.992], [-3.658, 2.929, 21.801], [2.192, 4.806, 21.85], [-0.102, 0.586, 22.012], [-2.118, 6.481, 21.922], [0.488, 3.189, 22.335], [-1.431, 9.111, 22.174], [1.422, 8.872, 22.862], [-4.45, 6.915, 22.966], [-1.902, 3.628, 23.268], [-3.774, 9.463, 23.187], [-6.166, 5.312, 23.513], [-0.19, 7.165, 23.069]]}, "structure_relaxed_in_r2scan": {"lattice_angstrom": [[3.921, 7.841, 0.0], [-7.841, 3.921, 0.0], [1.889, -2.661, 40.206]], "species": ["S", "S", "Mo", "S", "Mo", "S", "S", "S", "S", "Ge", "Ge", "Ge", "Ge", "S", "Si", "Si", "Si", "Si", "Si", "Ge", "Ge", "Ge", "Ge", "Ge", "Si", "Si", "Si", "Si", "Si", "Ge", "Ge", "Ge", "Ge", "Ge", "Si", "Si", "Si", "Si", "Si", "Ge", "Ge", "Ge", "Ge", "Ge", "Si", "Si", "Si", "Si", "Si", "Ge", "Ge", "Ge", "Ge", "Ge", "Si", "Si", "Si", "Si", "Si", "Ge", "Ge", "Ge", "Ge", "Ge", "Si", "Si", "Si", "Si", "Si", "Ge", "Ge", "Ge", "Ge", "Ge", "Si", "Si", "Si", "Si", "Si", "Ge", "Ge", "Ge", "Ge", "Ge", "Si", "Si", "Si", "Si", "Si", "Ge", "Ge", "Ge", "Ge", "Ge", "Si", "Si", "Si", "Si", "Si", "S", "Ge", "S", "Ge", "Ge", "S", "S", "S", "Mo", "Mo", "S", "S", "S", "S", "S", "Mo", "Mo", "Mo", "Mo", "Mo", "Mo", "Mo", "Mo", "S", "S", "S", "S", "S", "S", "Mo", "Mo", "S", "S", "S", "S", "Mo", "Mo", "S", "S", "S", "S", "S", "S", "Mo", "Mo", "Mo", "Mo", "Mo", "Mo", "Mo", "Mo", "S", "S"], "cartesian_positions_angstrom": [[-2.921, 2.241, -16.112], [-4.842, 8.23, -16.033], [-4.071, 10.448, -15.859], [0.261, 1.06, -15.837], [-2.291, 4.438, -15.656], [-1.841, 6.788, -15.386], [-4.59, 4.855, -15.088], [1.627, 7.121, -14.891], [-2.722, 9.997, -13.788], [-2.076, 7.885, -13.269], [-1.8, 3.406, -13.249], [1.96, 8.606, -13.093], [-5.667, 4.094, -13.06], [-5.906, 7.639, -12.948], [-0.019, 7.924, -11.851], [0.021, 0.152, -11.818], [-4.076, 7.764, -11.778], [0.091, 3.841, -11.757], [-3.682, 3.841, -11.736], [-3.928, 9.845, -10.498], [0.01, 5.902, -10.505], [-3.886, 5.829, -10.379], [-0.064, 9.782, -10.33], [0.026, 1.977, -10.283], [1.96, 5.906, -9.071], [-1.918, 5.894, -9.037], [-2.026, 9.807, -9.002], [-1.982, 1.948, -8.982], [-5.841, 5.851, -8.965], [1.978, 3.939, -7.652], [-1.963, 7.839, -7.63], [-1.956, 3.932, -7.632], [1.96, 7.827, -7.619], [-5.887, 3.904, -7.59], [-0.004, 7.842, -6.24], [-3.913, 3.919, -6.233], [-3.92, 7.844, -6.241], [-0.008, -0.002, -6.225], [0.012, 3.922, -6.251], [-3.921, 1.96, -4.852], [-3.921, 5.881, -4.852], [-3.921, 9.802, -4.852], [0.0, 1.96, -4.852], [0.0, 5.881, -4.852], [1.96, 5.881, -3.465], [-1.96, 1.96, -3.465], [-1.96, 5.881, -3.465], [-1.96, 9.802, -3.465], [-5.881, 5.881, -3.465], [1.96, 7.841, -2.079], [-1.96, 3.921, -2.079], [-1.96, 7.841, -2.079], [-5.881, 3.921, -2.079], [1.96, 3.921, -2.079], [-3.921, 7.841, -0.693], [0.0, 0.0, -0.693], [0.0, 3.921, -0.693], [0.0, 7.841, -0.693], [-3.921, 3.921, -0.693], [-3.921, 9.802, 0.693], [0.0, 1.96, 0.693], [0.0, 5.881, 0.693], [-3.921, 1.96, 0.693], [-3.921, 5.881, 0.693], [-1.96, 5.881, 2.079], [-1.96, 9.802, 2.079], [-5.881, 5.881, 2.079], [1.96, 5.881, 2.079], [-1.96, 1.96, 2.079], [-1.96, 7.841, 3.465], [-5.881, 3.921, 3.465], [1.96, 3.921, 3.465], [1.96, 7.841, 3.465], [-1.96, 3.921, 3.465], [0.0, 3.921, 4.852], [0.0, 7.841, 4.852], [-3.921, 3.921, 4.852], [-3.921, 7.841, 4.852], [0.0, 0.0, 4.852], [0.005, 5.882, 6.235], [-3.915, 1.959, 6.232], [-3.947, 5.877, 6.251], [-3.933, 9.807, 6.232], [0.008, 1.95, 6.236], [-1.966, 5.898, 7.598], [-1.965, 9.857, 7.596], [-1.946, 1.909, 7.611], [1.958, 5.85, 7.638], [-5.909, 5.86, 7.674], [-1.929, 3.902, 8.912], [-1.953, 7.903, 8.937], [-5.896, 7.819, 9.054], [1.979, 7.787, 9.042], [-5.903, 3.907, 9.105], [-3.844, 3.833, 10.344], [-3.882, 7.86, 10.359], [-0.052, 3.915, 10.397], [-0.023, 7.921, 10.35], [-3.955, 11.616, 10.539], [-3.813, 1.982, 11.484], [-3.155, 5.871, 11.634], [-4.093, 9.618, 11.667], [-0.489, 1.962, 11.776], [-0.583, 5.92, 11.756], [1.044, 2.21, 13.582], [-1.063, 8.061, 13.583], [-3.748, 6.245, 13.874], [-1.373, 2.552, 14.136], [-3.317, 8.626, 14.142], [2.022, 8.088, 14.232], [-0.773, 4.872, 14.15], [-2.649, 10.853, 14.52], [-3.442, 3.09, 15.153], [2.408, 5.198, 15.149], [0.097, 0.957, 15.486], [-1.849, 6.714, 15.345], [0.701, 3.573, 15.641], [-1.236, 9.298, 15.699], [-2.308, 1.265, 16.375], [-4.265, 7.281, 16.262], [-1.696, 3.905, 16.618], [-3.603, 9.836, 16.581], [-5.929, 5.675, 16.839], [-0.078, 7.444, 16.809], [3.152, 7.784, 17.632], [-2.736, 5.822, 17.483], [0.327, 4.554, 17.82], [-1.634, 10.404, 17.853], [-0.14, 2.226, 17.932], [-2.12, 8.072, 17.895], [-2.5, 2.542, 18.436], [-4.479, 8.423, 18.375], [0.744, 2.059, 20.252], [-1.23, 7.877, 20.141], [-1.604, 2.344, 20.729], [-3.59, 8.233, 20.651], [1.878, 7.861, 20.746], [-4.155, 5.911, 20.821], [-1.006, 4.601, 21.144], [-2.948, 10.492, 20.992], [-3.63, 2.972, 21.824], [2.226, 4.826, 21.814], [-0.088, 0.598, 22.046], [-2.107, 6.53, 21.971], [0.543, 3.214, 22.36], [-1.388, 9.116, 22.206], [1.444, 8.909, 22.912], [-4.486, 6.913, 22.96], [-1.866, 3.648, 23.29], [-3.771, 9.501, 23.187], [-6.153, 5.298, 23.505], [-0.187, 7.204, 23.216]]}}, {"contact_face": "(10-11)", "contact_strains_percent": [-3.1, -5.2], "area_angstrom2": 76.9, "formula": "Ge43Mo24S35Si45", "electron_barrier_eV": 0.51, "hole_barrier_eV": 0.53, "interface_energy_J_per_m2": 0.81, "k_mesh": [4, 4, 1], "largest_force_eV_per_angstrom": 0.125, "relaxation_settled": true, "thickest_mixed_layer_angstrom": 0.6, "contact_atoms": 59, "contact_atoms_over_3.6_angstrom_from_the_semiconductors": 39, "structure_from_the_learned_potential": {"lattice_angstrom": [[-7.841, -3.921, 0.0], [3.921, -7.841, 0.0], [-1.555, 0.364, 38.346]], "species": ["S", "S", "Mo", "Mo", "S", "S", "S", "S", "Ge", "Ge", "S", "Ge", "S", "Si", "Si", "Si", "Si", "Si", "Ge", "Ge", "Ge", "Ge", "Ge", "Si", "Si", "Si", "Si", "Si", "Ge", "Ge", "Ge", "Ge", "Ge", "Si", "Si", "Si", "Si", "Si", "Ge", "Ge", "Ge", "Ge", "Ge", "Si", "Si", "Si", "Si", "Si", "Ge", "Ge", "Ge", "Ge", "Ge", "Si", "Si", "Si", "Si", "Si", "Ge", "Ge", "Ge", "Ge", "Ge", "Si", "Si", "Si", "Si", "Si", "Ge", "Ge", "Ge", "Ge", "Ge", "Si", "Si", "Si", "Si", "Si", "Ge", "Ge", "Ge", "Ge", "Ge", "Si", "Si", "Si", "Si", "Si", "Ge", "Ge", "Ge", "Ge", "Ge", "Si", "Si", "Si", "Si", "S", "Si", "S", "S", "S", "S", "S", "Mo", "Mo", "S", "S", "S", "Mo", "Mo", "Mo", "Mo", "Mo", "Mo", "Mo", "Mo", "S", "S", "S", "S", "S", "S", "Mo", "Mo", "S", "S", "S", "S", "Mo", "Mo", "S", "S", "S", "S", "S", "S", "Mo", "Mo", "Mo", "Mo", "Mo", "Mo", "Mo", "Mo", "S", "S"], "cartesian_positions_angstrom": [[-0.669, -9.128, -15.774], [0.943, -3.222, -15.681], [-2.618, -10.416, -15.316], [-0.893, -4.668, -15.325], [3.339, -8.083, -15.283], [-2.481, -6.445, -15.177], [-5.036, -4.594, -14.825], [0.9, -6.224, -14.72], [-2.358, -8.364, -13.452], [1.881, -7.856, -13.323], [-1.73, -3.695, -12.968], [-5.765, -3.449, -12.946], [1.867, -3.744, -12.81], [-0.234, -7.996, -12.05], [3.889, -7.841, -11.827], [-3.69, -3.851, -11.763], [-4.088, -7.862, -11.771], [0.043, -3.887, -11.629], [-0.041, -6.018, -10.534], [-3.866, -5.876, -10.446], [0.049, -9.746, -10.395], [-3.959, -9.829, -10.39], [-0.014, -1.89, -10.332], [1.896, -5.929, -9.062], [-1.931, -5.902, -9.05], [-1.958, -9.809, -9.041], [-5.843, -5.839, -9.043], [-1.96, -1.91, -8.959], [1.948, -3.927, -7.688], [-1.948, -3.929, -7.646], [-1.967, -7.849, -7.639], [-5.862, -3.909, -7.62], [1.951, -7.815, -7.58], [-0.02, -7.839, -6.227], [0.01, -3.917, -6.254], [-7.83, -3.914, -6.232], [-3.94, -7.848, -6.262], [-3.903, -3.921, -6.24], [0.0, -5.881, -4.852], [0.0, -1.96, -4.852], [-3.921, -9.802, -4.852], [-3.921, -5.881, -4.852], [0.0, -9.802, -4.852], [-1.96, -1.96, -3.465], [1.96, -5.881, -3.465], [-5.881, -5.881, -3.465], [-1.96, -9.802, -3.465], [-1.96, -5.881, -3.465], [1.96, -7.841, -2.079], [-5.881, -7.841, -2.079], [-5.881, -3.921, -2.079], [-1.96, -7.841, -2.079], [-1.96, -3.921, -2.079], [0.0, -3.921, -0.693], [0.0, 0.0, -0.693], [-3.921, -7.841, -0.693], [-3.921, -3.921, -0.693], [0.0, -7.841, -0.693], [0.0, -1.96, 0.693], [-3.921, -9.802, 0.693], [-3.921, -5.881, 0.693], [0.0, -9.802, 0.693], [0.0, -5.881, 0.693], [1.96, -5.881, 2.079], [-5.881, -5.881, 2.079], [-1.96, -9.802, 2.079], [-1.96, -5.881, 2.079], [-1.96, -1.96, 2.079], [-5.881, -7.841, 3.465], [-5.881, -3.921, 3.465], [-1.96, -7.841, 3.465], [-1.96, -3.921, 3.465], [1.96, -7.841, 3.465], [-7.841, -3.921, 4.852], [-3.921, -7.841, 4.852], [-3.921, -3.921, 4.852], [0.0, -7.841, 4.852], [0.0, -3.921, 4.852], [-3.919, -9.784, 6.311], [-3.896, -5.883, 6.199], [-0.08, -9.794, 6.248], [0.093, -5.897, 6.259], [-0.054, -1.969, 6.205], [-5.898, -5.934, 7.526], [-1.899, -5.871, 7.565], [-2.045, -1.991, 7.585], [-1.976, -9.822, 7.77], [2.001, -5.891, 7.783], [-5.855, -4.053, 8.984], [2.221, -7.972, 9.008], [-1.887, -3.926, 8.966], [-2.192, -7.743, 9.062], [1.86, -3.852, 9.103], [-3.847, -4.649, 10.092], [-4.096, -7.002, 10.358], [0.176, -0.765, 10.405], [-0.068, -3.177, 10.372], [-0.861, -6.873, 10.754], [1.126, -7.631, 11.077], [2.149, -5.925, 11.931], [-3.755, -3.908, 12.096], [-0.299, -3.943, 12.477], [-2.227, -9.928, 12.628], [-3.95, -7.1, 12.618], [-1.99, -5.678, 12.758], [-4.017, -11.513, 12.759], [-2.138, -1.078, 12.768], [-6.586, -5.346, 13.751], [-0.673, -7.295, 13.89], [-2.212, -3.294, 13.874], [-4.134, -9.183, 13.93], [-4.206, -5.075, 14.151], [1.704, -6.954, 14.247], [-2.475, -10.943, 14.835], [-0.526, -5.044, 14.878], [-0.58, -0.88, 15.206], [-2.548, -6.766, 15.211], [-4.08, -2.846, 15.271], [1.81, -4.737, 15.325], [-0.96, -3.031, 16.035], [-2.88, -8.934, 16.033], [-4.567, -6.08, 16.35], [1.345, -8.038, 16.399], [-2.797, -4.469, 16.415], [3.108, -6.419, 16.454], [-1.049, -6.138, 16.947], [-6.933, -4.186, 16.954], [-3.357, -3.746, 18.726], [2.589, -5.66, 18.73], [-1.6, -5.369, 19.213], [-3.577, -11.29, 19.202], [0.174, -3.771, 19.282], [-1.77, -9.723, 19.261], [-3.415, -6.852, 19.58], [-1.538, -0.936, 19.586], [-0.258, -7.011, 20.299], [-6.221, -5.159, 20.327], [-1.822, -3.114, 20.524], [-3.702, -8.995, 20.539], [-3.847, -4.877, 20.82], [2.046, -6.737, 20.838], [-0.127, -4.833, 21.47], [-2.124, -10.815, 21.435], [-2.105, -6.555, 21.734], [-0.267, -0.721, 21.736], [-3.715, -2.659, 21.912], [2.237, -4.562, 21.942]]}, "structure_relaxed_in_r2scan": {"lattice_angstrom": [[-7.841, -3.921, 0.0], [3.921, -7.841, 0.0], [-1.641, 0.391, 38.328]], "species": ["S", "S", "Mo", "Mo", "S", "S", "S", "S", "Ge", "Ge", "S", "Ge", "S", "Si", "Si", "Si", "Si", "Si", "Ge", "Ge", "Ge", "Ge", "Ge", "Si", "Si", "Si", "Si", "Si", "Ge", "Ge", "Ge", "Ge", "Ge", "Si", "Si", "Si", "Si", "Si", "Ge", "Ge", "Ge", "Ge", "Ge", "Si", "Si", "Si", "Si", "Si", "Ge", "Ge", "Ge", "Ge", "Ge", "Si", "Si", "Si", "Si", "Si", "Ge", "Ge", "Ge", "Ge", "Ge", "Si", "Si", "Si", "Si", "Si", "Ge", "Ge", "Ge", "Ge", "Ge", "Si", "Si", "Si", "Si", "Si", "Ge", "Ge", "Ge", "Ge", "Ge", "Si", "Si", "Si", "Si", "Si", "Ge", "Ge", "Ge", "Ge", "Ge", "Si", "Si", "Si", "Si", "S", "Si", "S", "S", "S", "S", "S", "Mo", "Mo", "S", "S", "S", "Mo", "Mo", "Mo", "Mo", "Mo", "Mo", "Mo", "Mo", "S", "S", "S", "S", "S", "S", "Mo", "Mo", "S", "S", "S", "S", "Mo", "Mo", "S", "S", "S", "S", "S", "S", "Mo", "Mo", "Mo", "Mo", "Mo", "Mo", "Mo", "Mo", "S", "S"], "cartesian_positions_angstrom": [[-0.634, -9.156, -15.71], [0.992, -3.263, -15.693], [-2.606, -10.411, -15.303], [-0.854, -4.685, -15.325], [3.449, -8.113, -15.281], [-2.48, -6.377, -15.271], [-4.98, -4.546, -14.835], [0.926, -6.261, -14.729], [-2.333, -8.452, -13.367], [1.867, -7.946, -13.357], [-1.723, -3.69, -12.958], [-5.775, -3.34, -12.9], [1.862, -3.702, -12.794], [-0.243, -8.018, -11.997], [3.874, -7.83, -11.828], [-3.683, -3.865, -11.745], [-4.095, -7.882, -11.735], [0.043, -3.898, -11.605], [-0.043, -6.025, -10.508], [-3.869, -5.886, -10.434], [0.06, -9.767, -10.36], [-3.984, -9.837, -10.36], [-0.019, -1.892, -10.334], [1.886, -5.936, -9.022], [-1.941, -5.906, -9.026], [-1.964, -9.822, -9.034], [-5.85, -5.836, -9.033], [-1.953, -1.91, -8.936], [1.943, -3.922, -7.677], [-1.95, -3.93, -7.634], [-1.964, -7.858, -7.636], [-5.871, -3.912, -7.612], [1.949, -7.821, -7.558], [-0.021, -7.844, -6.22], [0.006, -3.917, -6.247], [-7.832, -3.915, -6.223], [-3.936, -7.849, -6.26], [-3.91, -3.922, -6.238], [0.0, -5.881, -4.852], [0.0, -1.96, -4.852], [-3.921, -9.802, -4.852], [-3.921, -5.881, -4.852], [0.0, -9.802, -4.852], [-1.96, -1.96, -3.465], [1.96, -5.881, -3.465], [-5.881, -5.881, -3.465], [-1.96, -9.802, -3.465], [-1.96, -5.881, -3.465], [1.96, -7.841, -2.079], [-5.881, -7.841, -2.079], [-5.881, -3.921, -2.079], [-1.96, -7.841, -2.079], [-1.96, -3.921, -2.079], [0.0, -3.921, -0.693], [0.0, 0.0, -0.693], [-3.921, -7.841, -0.693], [-3.921, -3.921, -0.693], [0.0, -7.841, -0.693], [0.0, -1.96, 0.693], [-3.921, -9.802, 0.693], [-3.921, -5.881, 0.693], [0.0, -9.802, 0.693], [0.0, -5.881, 0.693], [1.96, -5.881, 2.079], [-5.881, -5.881, 2.079], [-1.96, -9.802, 2.079], [-1.96, -5.881, 2.079], [-1.96, -1.96, 2.079], [-5.881, -7.841, 3.465], [-5.881, -3.921, 3.465], [-1.96, -7.841, 3.465], [-1.96, -3.921, 3.465], [1.96, -7.841, 3.465], [-7.841, -3.921, 4.852], [-3.921, -7.841, 4.852], [-3.921, -3.921, 4.852], [0.0, -7.841, 4.852], [0.0, -3.921, 4.852], [-3.923, -9.782, 6.299], [-3.902, -5.885, 6.199], [-0.074, -9.793, 6.241], [0.084, -5.902, 6.253], [-0.043, -1.967, 6.208], [-5.891, -5.928, 7.524], [-1.906, -5.884, 7.547], [-2.038, -1.996, 7.565], [-1.973, -9.829, 7.751], [1.999, -5.9, 7.768], [-5.857, -4.049, 8.979], [2.209, -7.983, 8.995], [-1.897, -3.933, 8.944], [-2.197, -7.752, 9.044], [1.857, -3.859, 9.099], [-3.847, -4.637, 10.08], [-4.097, -6.992, 10.345], [0.174, -0.734, 10.395], [-0.075, -3.151, 10.329], [-0.863, -6.83, 10.698], [1.083, -7.64, 11.052], [2.127, -5.935, 11.895], [-3.756, -3.82, 12.055], [-0.252, -3.899, 12.425], [-2.231, -9.888, 12.582], [-3.924, -7.037, 12.627], [-1.977, -5.62, 12.694], [-4.02, -11.472, 12.728], [-2.088, -1.013, 12.799], [-6.57, -5.275, 13.744], [-0.68, -7.242, 13.845], [-2.184, -3.232, 13.802], [-4.138, -9.13, 13.896], [-4.207, -4.989, 14.114], [1.66, -6.903, 14.241], [-2.459, -10.88, 14.788], [-0.503, -5.017, 14.826], [-0.58, -0.808, 15.199], [-2.554, -6.699, 15.165], [-4.054, -2.769, 15.22], [1.831, -4.691, 15.329], [-0.941, -2.97, 15.976], [-2.883, -8.854, 16.018], [-4.549, -5.985, 16.317], [1.352, -7.956, 16.406], [-2.758, -4.41, 16.351], [3.123, -6.36, 16.451], [-1.044, -6.082, 16.91], [-6.89, -4.077, 16.919], [-3.335, -3.719, 18.678], [2.563, -5.648, 18.736], [-1.637, -5.385, 19.211], [-3.6, -11.261, 19.176], [0.138, -3.813, 19.255], [-1.794, -9.717, 19.284], [-3.471, -6.847, 19.559], [-1.503, -0.94, 19.557], [-0.295, -7.043, 20.28], [-6.23, -5.146, 20.271], [-1.831, -3.086, 20.492], [-3.735, -8.996, 20.544], [-3.85, -4.82, 20.789], [2.009, -6.745, 20.833], [-0.163, -4.868, 21.441], [-2.154, -10.805, 21.426], [-2.173, -6.554, 21.696], [-0.283, -0.751, 21.713], [-3.73, -2.603, 21.903], [2.175, -4.56, 21.906]]}}], "notes_on_the_results": {"notes": ["the search could add or remove atoms at the chemical potentials given, as if from a reservoir, and the interface energy includes what that gained; had the two crystals been their only source, with pure elements left over, the same cells would give 1.02 J/m², or less if those elements reacted in turn"]}, "run_times": ["structure search with the learned potential PET-MAD, 2 runs (147 to 152 atoms): 947 to 1,028 s each on 16 vCPUs (AMD EPYC).", "r²SCAN relaxation in our DFT code, 2 runs (147 to 152 atoms): 220 to 236 s each on 16 vCPUs (AMD EPYC).", "r²SCAN single point in our DFT code (152 atoms): 767 s on 16 vCPUs (AMD EPYC).", "r²SCAN single point in our DFT code (147 atoms): 212 s on 16 vCPUs (AMD EPYC)."]}